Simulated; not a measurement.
{"formula": "ScNi4Ir", "space_group": "F-43m", "property": "magnetic ground state among collinear orders", "method": {"name": "r²SCAN", "program": "dft", "known_error": "On metals of V to Ni other than oxides and halides in our tests, it told rightly whether a magnet has a net moment or is an antiferromagnet in 82 of 96, made strong magnets' net moments 14% too large on average, and gave moments to 13 of 22 that have no magnetic order. Its competing phases and elements may have used any of our builds. Put on one zero, their energies agreed within 0.13 meV per atom in nine of ten, but about one magnetic run in fifty ended in another state."}, "notes": ["The moments are spins alone, and a site's is that within a sphere whose radius is about 0.4 of its atom's shortest bond.", "The values with spin–orbit coupling rest on a further run, with no atom moved and the spins started along c. All the others leave it out.", "Moments that are too large can reverse the polarisation's sign, as they do in iron.", "In our tests r²SCAN made most magnetic metals' net moments too large, a few by over half. A weak moment can be several times too large, and even a large one may not be real."], "caution": "Some of these results are doubtful; see the notes after them.", "structure": {"cell": {"a": 6.682}, "sites": [["Sc", "4a", 0, 0, 0], ["Ni", "16e", 0.6239, 0.6239, 0.6239], ["Ir", "4c", 0.25, 0.25, 0.25]], "relaxed_in": "r²SCAN", "starting_structure": "a calculated one from the Alexandria database"}, "values": {"magnetic_order": "ferromagnetic", "kind_of_order_is_decided_in_this_method": true, "net_moment_μB_per_formula_unit": 2.34, "magnetisation_T": 0.37, "site_moments_μB": {"Sc": -0.14, "Ni": 0.6, "Ir": 0.44}, "spin_polarisation_at_fermi_level_percent": -71, "with_spin_orbit": {"sizes_of_spin_moments_μB": {"Ni": 0.58, "Ir": 0.42}, "net_spin_moment_μB_per_formula_unit": 2.24}, "without_it_on_the_same_k_points": {"sizes_of_spin_moments_μB": {"Ni": 0.59, "Ir": 0.42}, "net_spin_moment_μB_per_formula_unit": 2.28}, "list_of_orders": [{"order": "parallel spins", "energy_meV_per_magnetic_atom": 0}, {"order": "spins opposed in none of the Ni–Ni pairs at 2.34 Å and 2/3 at 2.38 Å (0.4 μB on Ni and no moment on Ir)", "energy_meV_per_magnetic_atom": 23}, {"order": "spins opposed in none of the Ni–Ni pairs at 2.34 Å and half at 2.38 Å (0.4 μB on Ni and 0.2 μB on Ir)", "energy_meV_per_magnetic_atom": 24}, {"order": "spins opposed in 2/3 of the Ni–Ni pairs at 2.34 Å and none at 2.38 Å (0.2 μB on Ni and no moment on Ir)", "energy_meV_per_magnetic_atom": 29}]}, "ground_state": {"method": "r²SCAN", "program": "dft", "energy_above_hull_meV_per_atom": 65}, "notes_on_the_results": {"notes": ["By their coarse meshes of k-points, the list's energies can be several meV off.", "The polarisation is averaged over about 0.1 eV, and is negative since it favours the minority spin.", "This is the lowest state found from 11 collinear starts. The list's distances and energies, per Ni or Ir atom, are from rougher runs with fewer k-points, on the structure relaxed from parallel spins. With the two compared states relaxed and with the full k-points, the best other state lies 22 meV per Ni or Ir atom higher. The list leaves out the state without moments, which lies at +29."]}}